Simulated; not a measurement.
{"property": "core-level binding energies and their shifts (XPS)", "surface": "bare Cu(111)", "species": "HfCp2Cl2 (dichlorobis(cyclopentadienyl)hafnium), adsorbed whole. 1 of its Cl is bonded to 1 Cu of the surface.", "structure_from": "r²SCAN+rVV10 in our DFT code relaxed it, after a search with a learned potential. It's the lowest structure found in which the adsorbate stays whole, and its reactions, which may lead lower, weren't searched for. In that functional it lies at -1.00 eV from the clean slab and the free adsorbate.", "series": ["Core levels after adsorption of compounds of Hf on bare Cu(111), changing the ligands", "Core levels after adsorption of the compounds MCp2Cl2 on bare Cu(111), changing the central atom M", "Core levels after adsorption of HfCp2Cl2 on the close-packed faces of bare metals, changing the metal", "Core levels after adsorption of HfCp2Cl2 on the metals, nitrides and oxides that meet in selective deposition, changing the surface"], "slab": "The slab was cut from the bulk crystal, with 4 atomic layers. The lowest 2 are held at the bulk's places. Here its cell has 64 Cu, Hf, 10 C, 10 H and 2 Cl in all, on 0.88 nm², which makes 1.14 of the added species per nm².", "definition": "A binding energy is the energy that takes one electron out of that atom's core shell, with the other electrons relaxed and the nuclei held, as in the main line of an X-ray photoelectron spectrum (XPS). It counts from the Fermi level. For a shift from a gas, the clean face's work function is added. A shift is this line less the other, so that a positive one is a higher binding energy. Its initial-state part is the change in the depth of the shell's Kohn–Sham level without a hole, and its final-state part is the rest, which is negative where the hole is better screened. Satellites, multiplets and vibrations are left out.", "method": "Plane-wave PAW DFT in VASP 6.6.1, in r²SCAN, RPBE and PBEsol, all on that one structure, with a cutoff of 450 eV, real-space projectors, Gaussian smearing of 0.15 eV, a shifted 4×4 mesh, and the Coulomb kernel cut off across the vacuum. The PAW files are Cu, Hf_sv_GW, C, H and Cl_GW. Each energy is the difference of two self-consistent total energies, with and without the hole (ΔSCF). The hole is spherical and has no spin, and the rest of the core is frozen. The runs have no spin. The electron goes to the Fermi level. Our own classical correction, for a charge and its mirror image with the calculated dipole, takes out the repulsion of the hole's periodic images. Charges are Bader's, from critic2, and count the hole's own. They're only a rough guide to a shift, since a hole makes its atom's basin swell, and the border between two atoms of one element moves easily. So a species' gain of Bader electrons overstates what the hole draws from the slab, most of all where its atom is bonded to the surface. A bond here is a distance within about 0.4 Å of the sum of two covalent radii.", "scale": "The calculation gives only differences, so each functional is made to match one measured line of each element, which no shift depends on: Hf 4f7/2 at 14.2 eV from the Fermi level in hafnium (as given by the X-Ray Data Booklet); Cl 2p3/2 at 207.39 eV in HCl gas (as given by Beach, 1985); C 1s at 290.84 eV in CH4 gas (as given by Wang and Chong, 2025); Cu 2p3/2 at 932.7 eV from the Fermi level in copper (as given by the X-Ray Data Booklet).", "known_errors": "Our lab check was on faces of metals, clean and with atoms or small molecules. r²SCAN missed 19 measured shifts of the substrate's own top atoms by 0.07 eV on average, or 20% of their mean size (RPBE by 0.06 eV and PBEsol by 0.06 eV), and by 0.1 at most, and had the right sign in 15 of the 15 of 0.2 eV or more. It missed 34 binding energies by 0.20 eV on average, or 0.05% (RPBE by 0.26 eV and PBEsol by 0.27 eV), and by 0.7 at most. In a change of those from one species or surface to another it missed by 0.29 eV, or 23% of the changes' mean size. That met our own marks. It had no case like this one, with such a species on this sort of substrate, so these values' errors may be larger. A transition metal's own line in a compound is less sure: r²SCAN missed 6 measured shifts of Ti, Cr, Fe and Co between gases by 0.45 eV on average, or 18% (HSE06 by 0.30 eV). The scale of Hf is set in a metallic crystal, and carries over to other materials less well. On such scales r²SCAN's binding energies of gases were off from measurements by -0.1 to +0.1 eV for Sn, -1.2 to -0.3 eV for Ti, -1.1 to -0.3 eV for Cr, +0.3 to +0.4 eV for Fe and +0.2 to +0.9 eV for Co (at most 0.3%), and no other element was tested. A distance between such a line and another element's has that error too, and shifts between like compounds should be surer. On the molecules by which we chose the PAW files, r²SCAN's shifts differed on average from those of all-electron PySCF, whose whole core relaxes, by 0.04 eV for Hf (2%; 3 molecules; 0.25 eV in the final-state part alone), 0.09 eV for Cl (3%; 7 molecules; 0.03 eV in the final-state part alone), 0.05 eV for C (1%; 10 molecules; 0.03 eV in the final-state part alone) and 0.09 eV for Cu (16%; 3 molecules; 0.10 eV in the final-state part alone). In tests on Al, Cu or Ru, a line moved by 0.02 eV on average and 0.07 at most with the holes twice as far apart, at the same coverage (6 holes, in PBEsol); by 0.01 eV on average and 0.02 at most with a finer k-mesh (6 holes, in PBEsol); by 0.04 eV on average and 0.14 at most with a cutoff of 600 eV and exact projectors (6 holes, in r²SCAN). At the top of a tall species the holes' distance moved one by 0.11 eV. No thicker slab of a metal was tested. No shift of a surface species from a free molecule was checked against measurements, and such a one also has the error of the face's vacuum level. The lines are for this coverage, and include the field of the species in the other cells. In three PBEsol tests outside metals, a quarter of the coverage moved a line by 0.14 to 0.37 eV, or 14 to 27% of the species' change to the vacuum level. A line also depends on its structure: bonds 0.02 Å shorter moved one molecule's Hf 4f by 0.22 eV.", "substrate": {"about": "Its own lines are of a hole in a supercell of 64 atoms of the bulk crystal, at the slab's calculated lattice. The scales' crystals have lattices of their own, so even a pure metal's line can differ a little from the one that sets its scale.", "binding_energy_eV": {"Cu 2p3/2": {"r²SCAN": 932.8, "RPBE": 932.81, "PBEsol": 932.81}}, "clean_face's_work_function_eV": {"r²SCAN": 4.85, "RPBE": 4.61, "PBEsol": 4.92}, "work_function_with_the_species_in_r²SCAN_eV": 3.95}, "lines": [{"line": "Hf 4f7/2", "atom": "Hf1", "which_is": "Hf in HfCp2Cl2, bonded to 2 Cl and 10 C", "atoms_like_it_with_itself": 1, "bond_lengths_ang": {"Cl": [2.4, 2.47], "C": "2.47 to 2.52"}, "height_over_the_clean_face's_outermost_heavy_atom_ang": 4.4, "doubt": "The hole draws much of an electron from the slab, although it lies over 4 Å above the surface. That state may be weak in a spectrum, whose main line would then lie higher.", "binding_energy_eV": {"r²SCAN": 16.35, "RPBE": 16.17, "PBEsol": 16.04}, "shifts": [{"from": "free HfCp2Cl2's Hf bonded to 2 Cl and 10 C", "eV": {"r²SCAN": -1.0, "RPBE": -1.16, "PBEsol": -0.99}, "initial-state_part_in_r²SCAN_eV": 0.99, "final-state_part_in_r²SCAN_eV": -1.99}], "in_r²SCAN": {"bader_charge_without_and_with_the_hole_e": [2.17, 1.92], "species'_gain_of_bader_electrons_with_the_hole": 0.87, "correction_for_the_hole's_images_already_included_eV": -0.01}}, {"line": "Cl 2p3/2", "atom": "Cl2", "which_is": "Cl in HfCp2Cl2, bonded to Hf, and to Cu of the surface", "atoms_like_it_with_itself": 1, "bond_lengths_ang": {"Hf": [2.47], "surface Cu": [2.49]}, "height_over_the_clean_face's_outermost_heavy_atom_ang": 2.5, "binding_energy_eV": {"r²SCAN": 198.91, "RPBE": 198.92, "PBEsol": 198.87}, "shifts": [{"from": "free HfCp2Cl2's Cl bonded to Hf", "eV": {"r²SCAN": -0.43, "RPBE": -0.61, "PBEsol": -0.48}, "initial-state_part_in_r²SCAN_eV": 1.62, "final-state_part_in_r²SCAN_eV": -2.05}], "in_r²SCAN": {"bader_charge_without_and_with_the_hole_e": [-0.65, -0.04], "species'_gain_of_bader_electrons_with_the_hole": 0.47, "correction_for_the_hole's_images_already_included_eV": -0.03}}, {"line": "C 1s", "atom": "C3", "which_is": "C in HfCp2Cl2, bonded to H, 2 C and Hf", "atoms_like_it_with_itself": 10, "bond_lengths_ang": {"H": [1.08], "C": [1.41, 1.41], "Hf": [2.51]}, "height_over_the_clean_face's_outermost_heavy_atom_ang": 3.3, "binding_energy_eV": {"r²SCAN": 284.86, "RPBE": 284.82, "PBEsol": 284.81}, "shifts": [{"from": "free HfCp2Cl2's C bonded to H, 2 C and Hf", "eV": {"r²SCAN": -0.83, "RPBE": -1.0, "PBEsol": -0.88}, "initial-state_part_in_r²SCAN_eV": 0.8, "final-state_part_in_r²SCAN_eV": -1.63}], "in_r²SCAN": {"bader_charge_without_and_with_the_hole_e": [-0.26, -1.3], "species'_gain_of_bader_electrons_with_the_hole": 0.62, "range_of_the_like_atoms'_initial-state_shifts_from_this_one_eV": [-0.08, 0.15], "correction_for_the_hole's_images_already_included_eV": -0.05}}, {"line": "Cl 2p3/2", "atom": "Cl4", "which_is": "Cl in HfCp2Cl2, bonded to Hf", "atoms_like_it_with_itself": 1, "bond_lengths_ang": {"Hf": [2.4]}, "height_over_the_clean_face's_outermost_heavy_atom_ang": 6.1, "doubt": "With a hole in every cell the work function is under 2 eV, so the species probably draws too many electrons. In one such test, putting the holes twice as far apart cut those by 30%, and the line by 0.11 eV. The hole draws much of an electron from the slab, although it lies over 4 Å above the surface. That state may be weak in a spectrum, whose main line would then lie higher.", "binding_energy_eV": {"r²SCAN": 199.07, "RPBE": 199.09, "PBEsol": 199.02}, "shifts": [{"from": "free HfCp2Cl2's Cl bonded to Hf", "eV": {"r²SCAN": -0.27, "RPBE": -0.45, "PBEsol": -0.34}, "initial-state_part_in_r²SCAN_eV": 1.01, "final-state_part_in_r²SCAN_eV": -1.28}], "in_r²SCAN": {"bader_charge_without_and_with_the_hole_e": [-0.65, -0.01], "species'_gain_of_bader_electrons_with_the_hole": 0.76, "correction_for_the_hole's_images_already_included_eV": -0.17}}, {"line": "Cu 2p3/2", "atom": "Cu5", "which_is": "surface Cu bonded to 9 Cu, and to Cl of the species", "atoms_like_it_with_itself": 1, "bond_lengths_ang": {"Cu": "2.53 to 2.56", "species Cl": [2.49]}, "height_over_the_clean_face's_outermost_heavy_atom_ang": 0.1, "binding_energy_eV": {"r²SCAN": 932.56, "RPBE": 932.55, "PBEsol": 932.55}, "shifts": [{"from": "the substrate's own line", "eV": {"r²SCAN": -0.25, "RPBE": -0.26, "PBEsol": -0.26}, "initial-state_part_in_r²SCAN_eV": -0.32, "final-state_part_in_r²SCAN_eV": 0.07}], "in_r²SCAN": {"bader_charge_without_and_with_the_hole_e": [0.11, 0.6], "correction_for_the_hole's_images_already_included_eV": 0.0}}], "agreement_of_the_functionals": {"shifts_whose_sign_they_agree_on": 5, "shifts_whose_sign_they_disagree_on": 0, "their_mean_span": "0.14 eV, or 25% of the shifts' mean size"}, "clean_face's_top_atoms'_binding_energies_in_r²SCAN_eV": ["Cu bonded to 9 Cu, 0.0 Å deep: 932.48", "Cu bonded to 12 Cu, 2.0 Å deep: 932.77"], "structure": {"about": "In Å, with z along the outward normal. The atoms with lines are numbered, and the rest of the species and the slab's nearest atoms follow.", "cell_ang": [[10.07, 0.0, 0.0], [-5.035, 8.721, 0.0], [0.0, 0.0, 23.0]], "atoms": ["Hf1 0.00 0.00 0.00", "Cl2 -1.62 0.08 -1.85", "C3 0.38 -2.25 -1.05", "Cl4 -1.64 0.20 1.74", "Cu5 -1.22 0.18 -4.31", "C 1.63 -1.69 0.78", "C 0.38 -2.15 1.23", "C -0.40 -2.48 0.10", "C 1.64 -1.75 -0.64", "H 2.45 -1.37 1.41", "H 0.06 -2.20 2.26", "H -1.43 -2.82 0.11", "H 0.06 -2.40 -2.07", "H 2.45 -1.47 -1.30", "C 1.12 1.88 1.17", "C 2.09 1.31 0.32", "C 1.68 1.52 -1.01", "C 0.47 2.27 -0.98", "C 0.12 2.48 0.36", "H 1.12 1.87 2.25", "H 2.99 0.81 0.63", "H 2.21 1.20 -1.91", "H -0.10 2.58 -1.85", "H -0.77 2.97 0.71", "Cu 0.04 -2.01 -4.44", "Cu 1.30 0.18 -4.42", "Cu 0.03 2.37 -4.43", "Cu -2.49 2.38 -4.41", "Cu -2.50 -2.02 -4.42", "Cu -2.47 0.90 -6.41", "Cu -3.77 0.18 -4.42", "Cu -1.23 -1.27 -6.42", "Cu 0.02 0.89 -6.42", "Cu -2.49 -6.36 -4.42", "Cu -6.27 0.18 -4.41", "Cu 2.55 -2.00 -4.41", "Cu -3.75 4.54 -4.41", "Cu -1.23 -4.18 -4.41", "Cu -1.23 4.54 -4.40", "Cu -3.75 -4.18 -4.40"]}, "run_times": ["the ground state of a slab in VASP, in PBEsol and then RPBE and then r²SCAN (87 atoms): 5,481 s on 16 vCPUs (AMD EPYC).", "a core hole of a slab in VASP, in PBEsol and then RPBE and then r²SCAN, 5 runs (87 atoms): 2,419 to 4,984 s each on 16 vCPUs (AMD EPYC, Intel Xeon)."]}